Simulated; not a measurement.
{"formula": "PbPuO4", "space_group": "Pbcm", "property": "magnetic ground state among collinear orders", "method": {"name": "r²SCAN+U (U = 1 eV on Pu)", "program": "dft", "known_error": "Our tests don't give its error for the magnetic order of a compound of Np or Pu, and it can choose the wrong order, or give one to a crystal that really has none."}, "notes": ["The moments are spins alone, and a site's is that within a sphere whose radius is about 0.4 of its atom's shortest bond.", "A label such as O1 counts that element's sites, in the structure's order.", "The values with spin–orbit coupling rest on a further run, with no atom moved and the spins started along c. All the others leave it out. A small change in an actinide's spin doesn't show that the coupling matters little.", "The moments on plutonium are the spins alone, without the orbital moment, which opposes the spin and is usually as large or larger. The real moments on plutonium, and their order, may be quite different, or they may vanish.", "With spin–orbit coupling a gap in r²SCAN+U is usually too narrow, so it needn't be nearer the real one than the gap without."], "caution": "Some of these results are doubtful; see the notes after them.", "structure": {"cell": {"a": 5.401, "b": 8.012, "c": 8.248}, "sites": [["Pb", "4d", 0.4794, 0.2025, 0.25], ["Pu", "4a", 0, 0, 0], ["O", "4c", 0.1737, 0.25, 0], ["O", "4d", 0.138, 0.5366, 0.25], ["O", "8e", 0.2932, 0.583, 0.5808]], "relaxed_in": "r²SCAN+U (U = 1 eV on Pu)", "starting_structure": "a guess, made by putting other elements into another crystal's structure, and relaxing or resizing it with learned potentials"}, "values": {"magnetic_order": "ferromagnetic", "kind_of_order_is_decided_in_this_method": true, "net_moment_μB_per_formula_unit": 2.0, "magnetisation_T": 0.26, "site_moments_μB": {"Pu": 1.87, "O1": -0.09, "O2": -0.09, "O3": -0.11}, "with_spin_orbit": {"sizes_of_spin_moments_μB": {"Pu": 1.71}, "net_spin_moment_μB_per_formula_unit": 1.88}, "without_it_on_the_same_k_points": {"sizes_of_spin_moments_μB": {"Pu": 1.87}, "net_spin_moment_μB_per_formula_unit": 2.0}, "list_of_orders": [{"order": "parallel spins", "energy_meV_per_magnetic_atom": 0}, {"order": "spins opposed in none of the Pu–Pu pairs at 4.01 Å, none at 4.12 Å and all at 5.40 Å", "energy_meV_per_magnetic_atom": 0.9}, {"order": "spins opposed in half of the Pu–Pu pairs at 4.01 Å, none at 4.12 Å and none at 5.40 Å", "energy_meV_per_magnetic_atom": 6.2}, {"order": "spins opposed in half of the Pu–Pu pairs at 4.01 Å, none at 4.12 Å and all at 5.40 Å", "energy_meV_per_magnetic_atom": 6.7}, {"order": "spins opposed in all of the Pu–Pu pairs at 4.01 Å, none at 4.12 Å and all at 5.40 Å", "energy_meV_per_magnetic_atom": 11.5}]}, "ground_state": {"method": "r²SCAN+U", "program": "dft", "energy_above_hull_meV_per_atom": 112}, "notes_on_the_results": {"notes": ["By their coarse meshes of k-points, the list's energies can be several meV off.", "This is the lowest state found from 19 collinear starts. The list's distances and energies, per Pu, are from rougher runs with fewer k-points, on the structure relaxed from parallel spins. With the full k-points, and relaxed only where that promised a gain, the best other state lies 0.9 meV per Pu higher. The list leaves out further states, from +8.9 up.", "The electrons with a U may settle in several states, and this is the lowest that a search found in this cell."]}}